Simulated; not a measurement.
{"formula": "Ca3SnH2", "space_group": "Cmcm", "property": "elastic stiffness", "method": {"name": "r²SCAN, from the stresses under strains of about 1% with the atoms relaxed, at 0 K", "program": "dft", "known_error": "In our tests of r²SCAN on semiconductors and insulators without moments, the bulk modulus was typically 6% from the measured one (167 crystals), and the shear modulus 4%, mostly too high (57)."}, "notes": ["The constants are the independent ones, in Voigt's notation, with x along a and y in the plane of a and b.", "The first three moduli are a polycrystal's, as Hill's means of Reuss's and Voigt's bounds, and they give the sound speeds and the Debye temperature. The hydrostatic bulk modulus is a single crystal's, in the limit of zero pressure. The minimum conductivity is Cahill's estimate of what vibrations alone would carry in the same solid fully disordered, at high temperature, and isn't the crystal's.", "An elastically stable crystal can still have unstable vibrations.", "The values leave out spin–orbit coupling."], "caution": "The crystal's structure or ground state is in some doubt; see the notes after the results.", "structure": {"cell": {"a": 8.852, "b": 11.364, "c": 5.233}, "sites": [["Ca", "4c", 0, 0.1094, 0.25], ["Ca", "8g", 0.2027, 0.3891, 0.25], ["Sn", "4c", 0, 0.6932, 0.25], ["H", "8e", 0.1516, 0, 0]], "relaxed_in": "r²SCAN", "starting_structure": "a measured one from the Crystallography Open Database"}, "values": {"bulk_modulus_GPa": 38.5, "shear_modulus_GPa": 27.6, "young_modulus_GPa": 66.8, "poisson_ratio": 0.21, "elastically_stable": true, "elastic_constants_GPa": {"C11": 60.5, "C12": 20.5, "C13": 27.3, "C22": 59.8, "C23": 25.7, "C33": 86.4, "C44": 33.1, "C55": 40.7, "C66": 24.8}, "density_g_per_cm3": 3.04, "hydrostatic_bulk_modulus_GPa": 37.7, "bulk_modulus_bounds_GPa": [37.7, 39.3], "shear_modulus_bounds_GPa": [26.6, 28.6], "universal_anisotropy_index": 0.42, "bulk_over_shear_modulus": 1.4, "young_moduli_along_x_y_z_GPa": [48.9, 49.2, 69.0], "linear_compressibilities_along_x_y_z_per_TPa": [10.6, 11.0, 4.97], "longitudinal_sound_speed_km_per_s": 4.98, "transverse_sound_speed_km_per_s": 3.01, "mean_sound_speed_km_per_s": 3.33, "debye_temperature_K": 354, "minimum_lattice_thermal_conductivity_W_per_m_K": 0.78}, "ground_state": {"method": "r²SCAN", "program": "dft", "energy_above_hull_meV_per_atom": 0, "magnetic_order": "none"}, "notes_on_the_results": {"notes": ["The remaining notes are on the crystal's structure and ground state.", "In r²SCAN, a gap as narrow as this crystal's is often half the real one, or less."]}, "run_times": {"this_property": ["r²SCAN relaxation in a fixed cell for the elastic constants, 6 runs (12 atoms, 1,300 k-points): from 2.2 min to 2.8 min (both of those: 5 steps) on 16 vCPUs (AMD EPYC), summing to 15 min."]}}